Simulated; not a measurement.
{"formula": "C6H3N3O2S", "space_group": "P2_1/c", "property": "spin–orbit splittings at the band edges", "method": {"name": "r²SCAN with spin–orbit coupling", "program": "dft", "known_error": "In our tests on 11 semiconductors with no atom heavier than tellurium, r²SCAN's split-off energies were typically 5% under the measured ones (in Carrier and Wei, arXiv:cond-mat/0403409), while its gaps are usually too narrow, and its spin splittings have had only one test against measurement (Sakano et al., arXiv:1205.3005)."}, "notes": ["The bands, and so the gap, were made self-consistent with spin–orbit coupling, with no atom moved.", "The crystal has an inversion, which with time reversal keeps every level twofold, so no band's spins are split.", "Coordinates of k are in the reciprocal axes of the conventional cell.", "The remaining notes are on the crystal's structure and ground state.", "In a crystal of molecules, the gap in r²SCAN+rVV10 was typically 35 to 45% narrower than by G₀W₀ in our tests."], "structure": {"cell": {"a": 4.596, "b": 9.771, "c": 14.515, "beta": 97.39}, "sites": [["C", "4e", 0.0194, 0.1591, 0.4135], ["C", "4e", 0.1058, 0.6072, 0.176], ["C", "4e", 0.1103, 0.7216, 0.5533], ["C", "4e", 0.3449, 0.6606, 0.6059], ["C", "4e", 0.3452, 0.672, 0.2293], ["C", "4e", 0.4614, 0.7132, 0.6934], ["H", "4e", 0.3517, 0.1618, 0.7682], ["H", "4e", 0.4408, 0.5704, 0.5787], ["H", "4e", 0.4348, 0.6309, 0.2962], ["O", "4e", 0.1548, 0.5746, 0.4318], ["O", "4e", 0.2297, 0.2043, 0.0768], ["N", "4e", 0.0047, 0.6628, 0.4636], ["N", "4e", 0.024, 0.5086, 0.8004], ["N", "4e", 0.2395, 0.0815, 0.4545], ["S", "4e", 0.2766, 0.5437, 0.884]], "relaxed_in": "r²SCAN+rVV10", "starting_structure": "a measured one from the Crystallography Open Database"}, "values": {"r²SCAN_gap_without_the_coupling_eV": 2.38, "r²SCAN_gap_with_the_coupling_eV": 2.38, "valence_top_at": "zone-boundary point k = (0.5, 0.5, 0)", "conduction_bottom_at": "near k = (0.42, 0, 0.17)", "valence_spin_splitting_meV": 0, "valence_spin_splitting_coefficient_α_eV_Å": 0, "conduction_spin_splitting_meV": 0, "conduction_spin_splitting_coefficient_α_eV_Å": 0}, "ground_state": {"method": "r²SCAN+rVV10", "program": "dft", "energy_above_hull_meV_per_atom": 465, "magnetic_order": "none"}, "notes_on_the_results": {"notes": ["Without the coupling, neither edge is a threefold level that lies clear of the other bands, so no split-off energy is given."]}, "run_times": {"this_property": ["r²SCAN single point, 2 runs (60 atoms): 11 s (20 k-points) and 34 s (72 k-points) on 16 vCPUs (Intel Xeon).", "r²SCAN single point with band energies, 3 runs (60 atoms, 20 k-points): from 25 s (bands at 40 k-points) to 40 s (bands at 56 k-points) on 16 vCPUs (Intel Xeon), summing to 91 s.", "r²SCAN+SOC single point with band energies (60 atoms, 20 k-points, with a search for the band edges over many further k-points): 33 s on 16 vCPUs (Intel Xeon).", "Together these used 45 vCPU-minutes."]}}